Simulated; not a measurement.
{"formula": "Ca2Zn2Sn", "space_group": "Cmmm", "property": "electric field gradients and quadrupole couplings", "method": {"name": "r²SCAN", "program": "dft", "known_error": "In our tests on 74 crystals, 83 quadrupole couplings of various elements lay typically 10% from the measured ones, and within 25% four times in five, though small ones can be far off."}, "notes": ["The gradients are for atoms at rest. Vzz is the tensor's principal value of largest size. A coupling is the size of eQVzz/h, for the isotope's tabulated quadrupole moment Q (Stone, IAEA, INDC(NDS)-0833, 2021).", "Spin–orbit coupling is left out, which can move the gradients at and beside Sn. In our tests it moved some heavy elements' by next to nothing, and Bi's in Bi₂Se₃ by over half."], "caution": "Some of these results are doubtful; see the notes after them.", "values": {"sites": {"Ca": {"Vzz_1e21_V_per_m2": 0.48, "asymmetry": 0.38, "isotope": "43Ca", "quadrupole_coupling_size_MHz": 0.473, "highest_NQR_line_MHz": 0.1}, "Zn": {"Vzz_1e21_V_per_m2": -5.88, "asymmetry": 0.93, "Vzz_axis": "along a", "isotope": "67Zn", "quadrupole_coupling_size_MHz": 17.4, "highest_NQR_line_MHz": 4.64}, "Sn": {"Vzz_1e21_V_per_m2": -18.0, "asymmetry": 0.81}}}, "structure": {"cell": {"a": 4.569, "b": 13.943, "c": 3.702}, "sites": [["Ca", "4i", 0, 0.1207, 0], ["Zn", "4j", 0, 0.2938, 0.5], ["Sn", "2c", 0.5, 0, 0.5]], "relaxed_in": "r²SCAN", "starting_structure": "a calculated one from the Alexandria database"}, "ground_state": {"method": "r²SCAN", "program": "dft", "energy_above_hull_meV_per_atom": 65, "magnetic_order": "none"}, "notes_on_the_results": {"notes": ["At Ca and Sn, a coarser mesh of k-points may change the gradient by up to a quarter, or by 0.04 × 10²¹ V/m² where it is small.", "Where the asymmetry is near 1, Vzz's sign and axis say little."]}, "run_times": {"this_property": ["r²SCAN single point with electric field gradients (5 atoms, 3,240 k-points): 14 s on 16 vCPUs (AMD EPYC).", "r²SCAN single point with electric field gradients (5 atoms, 1,728 k-points): 25 s on 4 vCPUs (AMD EPYC).", "Together these used 5.4 vCPU-minutes."]}}